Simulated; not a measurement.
{"formula": "SrPd2P4", "space_group": "Fddd", "property": "vacancy", "of": {"defect": "Pd vacancy", "charge": 0}, "method": {"name": "r²SCAN supercell, relaxed in a fixed cell", "program": "dft", "known_error": "In 25 pure metals the vacancy's energy was 0.3 eV from the measured one on average and up to 1.1 eV off; no alloy or metallic compound was checked, and of magnetic compounds only two oxides, whose O vacancies were 0.3 and 0.9 eV too high."}, "notes": ["It is in a supercell of 56 atoms that repeats every 10.0 Å.", "In the compound the chemical potential of Pd is at most its element's, and wherever it is lower, the vacancy costs less by as much."], "values": {"formation_energy_with_its_atom_put_in_its_element_eV": 1.39, "the_same_with_no_atom_moved_eV": 1.48, "element_as": "fcc Pd (space group Fm-3m, ferromagnetic in r²SCAN, unlike the real metal; the moments lower that metal by about 10 meV per Pd atom)", "change_of_net_moment_muB": 0.0}, "structure": {"origin_choice": 2, "cell": {"a": 5.365, "b": 9.989, "c": 19.783}, "sites": [["Sr", "8a", 0.125, 0.125, 0.125], ["Pd", "16g", 0.125, 0.125, 0.5073], ["P", "32h", 0.0554, 0.3217, 0.5725]], "relaxed_in": "r²SCAN", "starting_structure": "a guess, made by putting other elements into another crystal's structure, and relaxing or resizing it with learned potentials"}, "ground_state": {"method": "r²SCAN", "program": "dft", "energy_above_hull_meV_per_atom": 39, "magnetic_order": "none"}, "notes_on_the_results": {"notes": ["Relaxing moves the nearest atoms: 4 P by 0.07 Å inwards on average; 2 Pd by 0.02 Å inwards.", "A learned potential (PET-OMat) gave DFT its first guess, and found no other low minimum by pushing the atoms around this vacancy."]}, "run_times": {"this_property": ["The learned potential PET-OMat, relaxations of a supercell with a vacancy (55 atoms, 1 defect position): 27 s on 16 vCPUs (Intel Xeon).", "r²SCAN relaxation in a fixed cell, 2 runs (3×3×3 k-mesh): 56 s (55 atoms, 5 steps) and 78 s (56 atoms, 4 steps) on 16 vCPUs (Intel Xeon).", "r²SCAN single point, 5 runs: from 53 s (55 atoms, 3×3×3 k-mesh) to 3.8 min (55 atoms, 144 k-points) on 16 vCPUs, summing to 9.2 min.", "r²SCAN single point (14 atoms, 108 k-points): 23 s on 4 vCPUs (Intel Xeon).", "Together these used 3.2 vCPU-hours.", "Its runs, timed or not, include those on the perfect crystal, but not any shared ones behind its element's energy."]}}